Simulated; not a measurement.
{"film": "amorphous In–Ga–Zn oxide (In:Ga:Zn = 3:1:2)", "defect": "a proton", "series": "Protons in whole cells of amorphous In–Ga–Zn oxides, from film to film", "method": "Plane-wave PAW DFT in our DFT code, at the one k-point (¼, ¼, ¼) and at the film's own fixed lattice. r²SCAN found the structures, with the middle of a smooth cutoff at 330 eV in the searches and then at 540 eV. HSE06, DD-PBE0 and HISS are single points at those structures, at 510 eV. DD-PBE0 has 1/ε∞ = 0.26 of exact exchange, by the film's calculated ε∞, and HISS is a double range-separated hybrid. An even number of electrons was relaxed without spin, and then tested for a lower magnetic state in r²SCAN, but not in the hybrids. \"HSE06, relaxed\" has each structure converged again in HSE06. The search alone was at the k-point (½, ½, ½). A site is named by the metals about its O in the perfect film. The proton was relaxed from three starts on every O, and from more on the lower ones, with no anneal of the film. The hydride was relaxed in holes throughout the cell, and again about the lowest. A minimum or a hop wasn't kept if its atoms that move over 0.5 Å are 20 or more, and form a chain across the cell, and so join their own images. A glass can relax for good when it's disturbed. So at low or limiting minima the defect was undone and the film relaxed, and any gain of over 0.05 eV was added back there, and at each minimum that is nearer to that film than to the first. That test can miss a gain, so a low site may still owe some of its depth to one. It can also find a gain that a form hadn't taken, which puts that form too high. At −1, H was also searched throughout the cell as a hydroxyl beside two electrons that metals trap, mostly by drawing two metals together as the O between them made way. That search was at (¼, ¼, ¼), and passed over any form whose undoing left the glass itself lower. Each such form has its own correction for images. It had no hops, so how fast it arises is unknown. The table's energies are r²SCAN single points at 540 eV on the search's structures. An O's lowest minimum may also be one that the search for hops came upon, and the low sites were searched hardest. The cell's lowest were relaxed again at 540 eV. A linear fit of ours, of the hybrids' energies to interatomic distances, then picked any further minima of charge +1 that a hybrid might put under the lowest, and up to three of those were converged too. One was passed over if it lay in another relaxed film, or if its own or a neighbour's undoing showed a gain in r²SCAN, or by that fit one of over half its depth in a hybrid. No value is the fit's. A formation energy has the Fermi level at the same method's conduction edge, with the atoms at rest, counts O from ½O₂ and H from ½H₂, and has Kumagai and Oba's correction for a charge's images, as the mean over the cell's converged structures at that charge. The level is the Fermi level at which the lowest forms that were found at the two charges tie, wherever they lie in the cell. It's counted from that edge, so one in the gap is negative. Lengths, charges and harmonic wavenumbers are r²SCAN's. In, Ga and Zn count as bonded to O within 2.65, 2.35 and 2.5 Å, and to H within 2.45, 2.2 and 2.25. A bond to O is broken or made if it passes that by 0.15 Å on both sides.", "film's_making": "The film is modelled by 7 cubic, periodic and stoichiometric cells of 168 atoms, with no surface and no hydrogen of their own. A learned potential cooled each from a melt, at 10 K/ps from 1,900 to 700 K, at no pressure. 1 more of this film's cells was dropped for beginning to crystallise. r²SCAN relaxed the cells to zero pressure, though a cube keeps a shear stress of about 1 GPa, and aged them: it put a vacancy (neutral, and +2) or a proton at each O, or a hydride beside each metal atom, relaxed, undid that and relaxed again, and kept any form that was over 0.04 eV lower with no O–O or metal–metal bond. A wider search can still find lower ones. A sputtered or ALD film isn't made so, and its structure may differ.", "known_errors": "In six cells of different compositions, r²SCAN's search for the proton went on with more starts at every O and about 70% more hops, which lowered the lowest site in one, by 0.06 eV. An anneal by a learned potential, of 32 ps at up to 900 K, then led to a deeper site in two, by 0.12 and 0.18 eV (9 and 15% of the long-range barrier), or in all six, by up to 0.5, if changes that span the cell count. None of those cells was of lowered density. Some of a site's depth in a hybrid may be a gain of the film's that r²SCAN lacks. The remaining tests were of defects at single sites in such films. Forms in five compositions were relaxed again in cells eight times as large, in r²SCAN at the lower cutoff and with no new search. Some bare vacancies then gave their electrons to the band, and fell by 0.4 to 1.5 eV (30% of r²SCAN's gap or more), so the small cell can hold forms that a film wouldn't. They were all three neutral ones whose filled level lay within 0.3 eV of the conduction edge, three of 13 from there to 0.7, and seven of nine at +1 within 0.6, but none of 13 deeper forms. With electrons kept at the defect, 39 levels moved by 0.05 eV (root mean square; 4% of that gap), and 81 formation energies by 0.06, but 20 others, in which more than five atoms move over 0.5 Å, by 0.18 (15%). At the same structures, 16 r²SCAN levels differed in VASP by 0.04 eV, and 40 formation energies by 0.07 (root mean squares; 3 and 5% of the gap). From each method's conduction edge, 29 levels lay on average 0.57 eV higher in r²SCAN than in the RPA with G₀W₀'s edge, and 0.40 higher in HSE06 (19 and 14% of G₀W₀'s gap). DD-PBE0's and HISS's differed from the RPA's by 2 and 5% of it (root mean squares), though their gaps are 17% wider. Those tests were made before the hydroxyl was searched at −1. With about twice the starts its energy stayed within 0.05 eV at 17 of 24 sites, fell at six, by up to 0.3 eV (about 25% of r²SCAN's gap), and rose at one, by 0.4. A site then also starts from the whole cell's other minima, which lowered about one in eight, by a median of 0.3 eV and up to 1.2. Others may be missed by as much. In cells eight times as large, 20 forms with two electrons trapped beside one H were relaxed again too. Five of the nine whose filled level lay over r²SCAN's conduction edge or within 0.3 eV of it gave them to the band, but none of 11 deeper ones. With their electrons kept, their levels moved by 0.05 eV (root mean square; 3% of r²SCAN's gap). With the hydroxyl, 13 r²SCAN levels differed in VASP by 0.02 eV (2% of the gap), and 11 lay on average 0.57 eV over the RPA's, HSE06's 0.36 over, DD-PBE0's 0.04 under and HISS's 0.06 over (19, 12, 1 and 2% of G₀W₀'s gap). The correction for images puts its whole charge at the H, which by a model of two point charges lowers its level by about 0.02 eV.", "lab_check": "We found no measured thermodynamic level or formation energy of this defect in an amorphous film, so those and their trends with composition are unchecked. r²SCAN and HSE06 make H a shallow donor in crystalline ZnO, In₂O₃ and β-Ga₂O₃, as H or muonium is observed to be, while DD-PBE0 and HISS put its (+1/−1) level 0.3 eV under β-Ga₂O₃'s conduction edge. In dense amorphous InGaZnO₄ each method makes the lowest H⁺ stabler than the lowest H⁻ up to the conduction edge, in all eight cells, and in HSE06 no neutral atom was stable at any of 58 sites, as measured carriers and muons imply. A hydroxyl beside two trapped electrons, which was searched after that check, is stabler than the cell's lowest H⁺ at the edge in one of them in DD-PBE0 and HISS, and in none in r²SCAN or HSE06. With no bar set, H⁻'s filled level there (at the 50 or so sites where it stood out from the valence band) was on average 27% shallower in HSE06 than a measured state that grows with H but may be OH's, and 3 to 6% deeper in HISS and DD-PBE0. Five of hydrogen's harmonic wavenumbers in crystalline ZnO and In₂O₃ were 5.3% from measured ones in r²SCAN (root mean square, with the stretches' anharmonicity taken out), which just misses our bar of 5%. HSE06's gap of amorphous InGaZnO₄ is 21% under measured ones, and DD-PBE0's and HISS's are 8 to 9% over.", "cell": {"name": "cell 2", "atoms": "In36 Ga12 Zn24 O96", "side_Å": 12.87, "film's_density_g/cm³": 6.19, "defects_per_cm³": "5e+20"}, "table_in_r²SCAN": {"columns": "the O and its metals; and at its lowest minimum, H's distances to that O and to the next in Å, the furthest move of an atom of the film in Å, and the energy. Energies are in eV, over the table's lowest.", "rows": ["72 In2Zn2 0.987 1.92 0.7 1.21", "73 Ga2Zn2 0.982 1.99 0.4 1.55", "74 InZn3 1.013 1.62 1.3 0.34", "75 In3Ga 0.989 1.79 1.5 0.83", "76 In2Ga 0.967 2.48 1.0 0.67", "77 InGaZn2 0.993 1.87 0.7 1.00", "78 In2Ga 1.038 1.50 0.5 1.09", "79 InGaZn 1.000 1.60 0.5 0.53", "80 In2Zn2 0.976 1.98 0.8 1.25", "81 In3Zn 0.990 1.95 0.5 0.98", "82 In4 0.972 2.60 0.5 0.99", "83 In2Zn2 0.998 1.78 0.7 1.48", "84 In2Zn2 1.019 1.53 0.9 0.50", "85 InGaZn 0.982 1.87 0.3 0.89", "86 InGa2 1.002 1.63 0.9 1.33", "87 In2GaZn 0.988 1.78 1.5 0.72", "88 In3Zn 1.036 1.46 1.8 0.00", "89 In3Zn 0.968 2.43 0.6 0.52", "90 In3Zn 0.970 2.21 1.3 1.46", "92 In2GaZn 0.982 2.00 0.8 1.59", "93 In2GaZn 0.986 1.67 0.6 0.66", "94 In2Zn2 0.974 2.31 0.8 0.96", "95 In3 0.971 2.17 0.6 0.91", "96 InGaZn 0.981 2.09 0.5 0.98", "97 In3Zn 0.991 1.76 0.6 1.84", "98 In2Zn 0.984 1.91 0.4 0.83", "99 In2GaZn 0.985 1.92 0.8 1.51", "100 In2GaZn 1.016 1.68 1.1 2.08", "101 Ga2Zn 1.011 1.66 1.1 0.97", "102 In2Zn 0.970 2.34 0.9 0.76", "103 In2Zn 0.968 2.66 0.3 1.31", "104 InGaZn2 0.975 2.43 0.4 1.80", "105 In2Zn 1.011 1.60 0.4 0.61", "107 In2Zn2 0.986 1.78 1.0 0.89", "108 In2Zn 1.033 1.53 1.4 0.38", "109 In4 1.009 1.62 1.0 1.52", "110 In3 1.002 1.64 0.2 0.80", "111 In3Zn 1.019 1.64 0.5 1.75", "112 In4 0.989 1.83 0.7 1.50", "113 In2Ga 0.969 2.25 0.8 1.07", "114 In2Zn 0.968 2.36 1.0 0.98", "115 In3Zn 0.990 1.89 0.5 1.21", "116 In2Zn2 1.021 1.55 0.7 1.43", "117 In2GaZn 1.005 1.58 0.5 1.10", "118 In2Zn2 0.976 2.16 0.9 0.87", "119 InGa2Zn 1.047 1.47 0.4 1.74", "120 In3Ga 0.987 1.68 1.1 0.93", "121 In2Zn2 0.978 2.01 0.7 1.24", "122 InGaZn2 0.979 1.91 0.6 1.72", "123 In3Zn 0.975 2.19 1.0 1.16", "124 InZn3 0.980 1.87 1.0 1.14", "125 In2Zn2 0.995 1.64 0.8 0.96", "126 In2Zn 0.992 1.70 0.3 0.81", "127 In3 0.972 2.38 0.2 0.57", "128 In3Zn 0.969 2.58 1.0 0.98", "129 In3Zn 0.994 1.78 1.5 1.05", "130 In2Ga 0.980 1.91 0.3 1.08", "131 In3Ga 0.971 2.29 1.4 0.41", "132 In2GaZn 0.972 2.64 0.9 0.70", "133 InGa3 0.995 1.64 0.5 0.80", "134 InZn3 1.027 1.52 1.8 0.03", "135 InGaZn2 0.987 1.83 0.9 1.21", "136 In2Zn2 1.015 1.54 0.7 0.80", "137 In2Ga 1.026 1.56 0.3 1.04", "138 In2Ga2 0.971 2.37 0.4 1.46", "139 In3 0.994 1.63 0.6 0.36", "140 InGa2Zn 0.982 1.90 0.5 1.19", "141 In3Zn 1.001 1.76 0.5 1.29", "142 In3Zn 0.990 1.85 0.9 0.85", "143 In3Zn 0.991 1.77 0.3 1.14", "144 In2Ga 1.016 1.62 0.4 0.86", "145 In2Ga 0.970 2.33 0.3 0.90", "146 InZn2 0.971 2.19 0.3 1.01", "147 In2Zn2 1.000 1.66 0.8 0.71", "148 In2GaZn 0.974 2.09 1.0 1.69", "149 GaZn3 1.003 1.54 0.4 0.46", "150 InGa2Zn 0.984 1.74 0.4 1.10", "151 InGaZn 0.983 1.99 0.9 0.94", "152 In3Zn 0.975 2.10 0.3 1.35", "153 In2Ga 1.010 1.63 0.6 0.69", "154 In2Zn 0.998 1.69 0.5 0.94", "155 In2GaZn 1.005 1.66 0.4 1.77", "156 In4 0.975 2.02 0.7 1.92", "157 InZn3 0.982 1.94 1.0 1.53", "158 In2Ga 0.986 2.21 0.4 1.36", "159 In2Ga 0.985 1.85 1.0 0.51", "160 In2Zn2 0.974 2.00 0.9 0.93", "161 In3Zn 1.006 1.62 0.4 0.96", "162 InGaZn2 0.991 1.73 0.4 0.73", "163 InGaZn2 1.015 1.61 0.9 1.24", "164 InGaZn 0.979 1.80 0.4 1.13", "165 In2Ga 0.974 2.23 0.3 0.87", "166 In2Ga 0.979 2.08 0.5 1.34", "167 In3Ga 0.976 2.08 0.6 1.37"], "mean_eV": 1.05, "standard_deviation_eV": 0.41, "mean_by_metals_eV": {"In3": "0.66 at 4 sites", "InZn3": "0.76 at 4 sites", "In2Zn": "0.83 at 8 sites", "In3Ga": "0.88 at 4 sites", "InGaZn": "0.89 at 5 sites", "In2Ga": "0.96 at 12 sites", "In2Zn2": "1.02 at 13 sites", "In3Zn": "1.10 at 15 sites", "InGaZn2": "1.28 at 6 sites", "In2GaZn": "1.31 at 9 sites", "InGa2Zn": "1.34 at 3 sites", "In4": "1.49 at 4 sites"}}, "O_on_which_no_minimum_was_kept": {"InGaZn2": 1, "In4": 1}, "cell's_gap_eV": {"r²SCAN": 1.08, "HSE06": 2.16, "DD-PBE0": 2.94, "HISS": 3.06, "HSE06, relaxed": 2.2}, "lowest_at_charge_+1": [{"site": "O 88 (In3Zn)", "its_metals_in_the_perfect_film_(and_how_many_O_each_has)": "Zn at 1.98 Å (4 O), In at 2.16 Å (5 O), In at 2.17 Å (6 O), In at 2.59 Å (5 O)", "hydrogen_is": "a hydroxyl", "hydrogen": [{"nearest_O_Å": 1.036, "next_O_Å": 1.46, "between_those_O_Å": 2.45, "nearest_O's_metals": "Zn at 2.01 Å (4 O), In at 2.14 Å (6 O), In at 2.21 Å (5 O)", "Bader_charge_e": 0.64}], "H's_wavenumbers_cm⁻¹": [2367, 1241, 1146], "film's_change": {"furthest_move": "In by 1.77 Å", "move_over_0.5_Å": "1 In and 1 O", "bonds_broken": "1 In–O and 2 Zn–O", "bonds_made": "3 In–O, 1 Ga–O and 1 Zn–O"}, "atoms_within_3.5_Å_xyz": "H 0.00 0.00 0.00; O 0.53 -0.66 -0.60; O -0.76 1.20 0.34; Zn 0.04 2.00 -1.23; Zn -2.42 0.44 -0.11; Zn 2.44 -0.06 -0.57; O 0.35 -1.73 2.01; In -0.42 -1.00 -2.56; In 0.96 -2.62 0.14; O -2.34 -0.81 -1.67; O 2.13 1.79 -1.15; Zn -0.87 2.32 1.90; O -0.02 1.01 -2.98; O -2.67 -1.08 1.38", "formation_energy_eV": {"r²SCAN": -1.71, "HSE06": -1.49, "DD-PBE0": -1.14, "HISS": -1.03, "HSE06, relaxed": -1.39}}, {"site": "O 134 (InZn3)", "its_metals_in_the_perfect_film_(and_how_many_O_each_has)": "Zn at 1.95 Å (5 O), Zn at 1.97 Å (4 O), Zn at 2.01 Å (5 O), In at 2.09 Å (5 O)", "hydrogen_is": "a hydroxyl", "hydrogen": [{"nearest_O_Å": 1.026, "next_O_Å": 1.52, "between_those_O_Å": 2.46, "nearest_O's_metals": "Zn at 1.92 Å (4 O), Zn at 2.01 Å (4 O), Zn at 2.01 Å (4 O)", "Bader_charge_e": 0.64}], "H's_wavenumbers_cm⁻¹": [2607, 1249, 972], "film's_change": {"furthest_move": "In by 1.78 Å", "move_over_0.5_Å": "1 In and 1 O", "bonds_broken": "1 In–O and 2 Zn–O", "bonds_made": "3 In–O, 1 Ga–O and 1 Zn–O"}, "atoms_within_3.5_Å_xyz": "H 0.00 0.00 0.00; O -0.57 0.85 0.08; O 0.70 -1.03 -0.87; Zn 0.26 1.63 -1.56; Zn -2.25 0.05 -0.40; Zn 2.56 -0.45 -0.82; Zn -0.63 2.04 1.70; O 0.54 -2.09 1.76; O -2.47 -1.44 1.09; O 2.33 1.43 -1.44; In -0.20 -1.38 -2.78; O -2.15 -1.19 -1.95; In 1.14 -2.95 -0.15; O 1.48 2.56 1.41; O 0.14 0.63 -3.26; O -0.76 0.74 3.20; In -1.17 -1.57 2.88", "formation_energy_eV": {"r²SCAN": -1.68, "HSE06": -1.46, "DD-PBE0": -1.11, "HISS": -0.97, "HSE06, relaxed": -1.36}}, {"site": "O 139 (In3)", "its_metals_in_the_perfect_film_(and_how_many_O_each_has)": "In at 2.04 Å (5 O), In at 2.23 Å (5 O), In at 2.36 Å (5 O)", "hydrogen_is": "a hydroxyl", "hydrogen": [{"nearest_O_Å": 0.994, "next_O_Å": 1.63, "between_those_O_Å": 2.61, "nearest_O's_metals": "In at 2.09 Å (5 O), In at 2.14 Å (5 O)", "Bader_charge_e": 0.61}], "H's_wavenumbers_cm⁻¹": [3090, 1240, 853], "film's_change": {"furthest_move": "O by 0.64 Å", "move_over_0.5_Å": "2 O", "bonds_broken": "2 In–O"}, "atoms_within_3.5_Å_xyz": "H 0.00 0.00 0.00; O -0.58 -0.44 0.67; O 0.88 0.99 -0.95; In 0.54 -2.14 1.32; Ga -0.45 1.17 -2.25; In -2.56 -0.39 0.00; O 1.58 1.49 1.58; In 2.66 0.42 0.04; In 0.22 2.71 0.31; O -1.89 0.06 -2.01; O 1.78 -2.13 -0.36; O 0.40 -1.11 3.22; O -0.82 2.90 -1.67", "formation_energy_eV": {"r²SCAN": -1.35, "HSE06": -1.32, "DD-PBE0": -1.0, "HISS": -1.15, "HSE06, relaxed": -1.24}, "notes": ["The fit picked this site."]}], "lowest_H⁻_at_charge_−1,_from_162_starts": [{"hydrogen_is": "H on metal", "hydrogen": [{"nearest_O_Å": 2.742, "its_metals": "In at 1.82 Å (4 O), In at 1.92 Å (5 O)", "Bader_charge_e": -0.44}], "H's_wavenumbers_cm⁻¹": [1677, 744, 577], "film's_change": {"furthest_move": "O by 1.83 Å", "move_over_0.5_Å": "2 O and 1 Ga", "bonds_broken": "1 In–O and 1 Ga–O", "bonds_made": "1 Ga–O"}, "atoms_within_3.5_Å_xyz": "H 0.00 0.00 0.00; In 1.06 -1.23 0.83; In -1.79 0.61 -0.31; O -1.13 2.42 0.60; O 2.35 -1.40 -0.80; O 0.90 -0.15 2.71; O 1.66 1.56 -1.80; O -2.53 -1.31 -0.63; O -1.42 0.94 -2.42; O -0.44 -2.74 1.03; O -2.38 -0.02 1.81; Zn -0.92 0.42 2.93; O 2.00 2.33 1.07; Zn -1.63 -1.87 -2.19; Ga 0.09 1.97 -2.68; O 0.13 -1.76 -2.89; In 3.19 1.30 -0.45", "formation_energy_eV": {"r²SCAN": 0.77, "HSE06": 0.6, "DD-PBE0": 0.24, "HISS": 0.07, "HSE06, relaxed": 0.6}}, {"hydrogen_is": "H on metal", "hydrogen": [{"nearest_O_Å": 2.445, "its_metals": "In at 1.73 Å (4 O), In at 2.26 Å (5 O)", "Bader_charge_e": -0.36}], "H's_wavenumbers_cm⁻¹": [1752, 641, 580], "film's_change": {"furthest_move": "O by 0.66 Å", "move_over_0.5_Å": "1 O", "bonds_broken": "1 In–O", "bonds_made": "1 Zn–O"}, "atoms_within_3.5_Å_xyz": "H 0.00 0.00 0.00; In 1.53 0.79 0.09; In -0.83 -2.09 -0.29; O -2.34 -0.69 -0.09; O 0.92 -2.26 0.69; O 0.67 1.05 -2.27; O 0.84 1.76 2.00; Ga -2.59 0.68 1.08; Ga 1.05 -0.67 -2.71; O -1.82 2.28 0.66; O -0.39 -1.80 -2.41; O 3.05 -0.37 1.12; O 2.66 -0.95 -1.81; Zn -0.51 0.88 3.21; Zn -0.23 3.15 1.20", "formation_energy_eV": {"r²SCAN": 1.14, "HSE06": 0.91, "DD-PBE0": 0.56, "HISS": 0.41, "HSE06, relaxed": 0.9}}], "level_(+1/−1)_with_H⁻_alone_at_−1,_from_the_conduction_edge_eV": {"r²SCAN": 1.24, "HSE06": 1.04, "DD-PBE0": 0.69, "HISS": 0.61, "HSE06, relaxed": 0.99}, "methods_agree_on_its_sign": true, "lowest_hydroxyls_beside_two_trapped_electrons_at_charge_−1,_from_405_starts": [{"hydrogen_is": "a hydroxyl", "hydrogen": [{"nearest_O_Å": 0.974, "next_O_Å": 2.07, "between_those_O_Å": 2.98, "nearest_O's_metals": "Ga at 1.94 Å (5 O), In at 2.26 Å (7 O)", "Bader_charge_e": 0.59}], "trapped_electrons": {"of_the_highest_filled_level": "In with 4 O has 22% (and gains 0.69 e), In with 4 O has 13% (and gains 0.42 e)", "closest_of_those_metals": "In–In at 2.85 Å, against 3.70 in the perfect film"}, "H's_wavenumbers_cm⁻¹": [3559, 1052, 677], "film's_change": {"furthest_move": "O by 2.13 Å", "move_over_0.5_Å": "2 O, 1 In, 2 Ga and 1 Zn", "bonds_broken": "3 In–O and 1 Ga–O", "bonds_made": "1 In–O, 2 Ga–O and 2 Zn–O"}, "atoms_within_3.5_Å_xyz": "H 0.00 0.00 0.00; O 0.19 -0.91 -0.30; O 0.40 2.01 0.27; Ga -0.73 -1.25 -1.97; O -1.84 0.65 1.54; O 1.23 0.18 2.20; In 1.08 -1.82 1.57; O -0.86 0.52 -2.47; Zn -2.46 -0.95 0.68; In 2.39 1.29 0.23; In -0.51 2.38 -1.57; O 2.81 -0.77 0.21; O -2.63 -0.90 -1.30; Zn 2.29 -1.33 -1.62; O -1.23 -2.39 1.61; O 2.30 0.97 -2.04; In -0.54 0.77 3.11; O -2.54 2.16 -1.05", "formation_energy_eV": {"r²SCAN": 0.45, "HSE06": 0.22, "DD-PBE0": -0.11, "HISS": 0.03, "HSE06, relaxed": 0.22}, "notes": ["The film doesn't go back once this form is undone, but in r²SCAN stays 0.56 eV over where it began, which could hide a gain of its own."]}, {"hydrogen_is": "a hydroxyl", "hydrogen": [{"nearest_O_Å": 0.969, "next_O_Å": 2.2, "between_those_O_Å": 2.56, "nearest_O's_metals": "In at 2.06 Å (6 O), In at 2.18 Å (5 O)", "Bader_charge_e": 0.58}], "trapped_electrons": {"of_the_highest_filled_level": "In with 4 O has 21% (and gains 0.60 e), In with 5 O has 14% (and gains 0.33 e)", "closest_of_those_metals": "In–In at 3.01 Å, against 3.44 in the perfect film"}, "H's_wavenumbers_cm⁻¹": [3671, 985, 651], "film's_change": {"furthest_move": "O by 1.77 Å", "move_over_0.5_Å": "1 O", "bonds_broken": "1 In–O"}, "atoms_within_3.5_Å_xyz": "H 0.00 0.00 0.00; O 0.64 -0.50 0.53; O -1.81 -1.21 0.31; O 1.26 0.74 -1.89; O -1.23 1.84 0.99; In 2.39 0.49 0.12; Ga -2.03 0.25 1.40; In -0.06 -2.53 0.14; O 0.09 -2.10 -2.05; Ga 1.56 -1.02 -2.37; O 1.52 1.44 2.28; Zn 0.37 2.75 1.49; In -2.63 -0.90 -1.56; O -2.61 1.13 -1.48; Zn 0.10 0.57 3.40", "formation_energy_eV": {"r²SCAN": 0.5, "HSE06": 0.32, "DD-PBE0": 0.0, "HISS": 0.07, "HSE06, relaxed": 0.32}, "notes": ["Here, in r²SCAN and HSE06, the highest filled level lies over the conduction edge or within 0.3 eV of it, so in a larger cell the band may take its electrons."]}, {"hydrogen_is": "a hydroxyl", "hydrogen": [{"nearest_O_Å": 0.999, "next_O_Å": 1.66, "between_those_O_Å": 2.65, "nearest_O's_metals": "Ga at 1.93 Å (5 O), In at 2.20 Å (6 O)", "Bader_charge_e": 0.62}], "trapped_electrons": {"of_the_highest_filled_level": "In with 3 O has 29% (and gains 0.83 e)"}, "H's_wavenumbers_cm⁻¹": [3039, 1120, 1037], "film's_change": {"furthest_move": "In by 2.22 Å", "move_over_0.5_Å": "1 In, 3 O, 1 Ga and 1 Zn", "bonds_broken": "3 In–O and 1 Ga–O", "bonds_made": "1 In–O and 1 Ga–O"}, "atoms_within_3.5_Å_xyz": "H 0.00 0.00 0.00; O -0.51 0.79 0.33; O 1.06 -1.17 -0.52; Ga 0.86 1.87 1.16; In -0.64 2.13 -1.41; O 2.28 0.71 1.48; Ga 0.26 -2.80 -0.28; O 1.43 2.37 -0.70; Zn 2.83 -0.53 0.00; O 0.01 0.72 -2.94; O -1.53 -2.61 -0.48; Zn -2.54 -1.59 0.83; In 1.40 -0.92 -2.65; O -1.65 -1.28 2.51; O -0.15 2.04 2.76", "formation_energy_eV": {"r²SCAN": 0.63, "HSE06": 0.56, "DD-PBE0": 0.28, "HISS": 0.55, "HSE06, relaxed": 0.49}, "notes": ["Here, in r²SCAN, HSE06, HISS and relaxed HSE06, the highest filled level lies over the conduction edge or within 0.3 eV of it, so in a larger cell the band may take its electrons.", "The film doesn't go back once this form is undone, but in r²SCAN stays 0.94 eV over where it began, which could hide a gain of its own."]}], "that_level_with_the_lower_of_H⁻_and_a_hydroxyl_beside_two_trapped_electrons_eV": {"r²SCAN": 1.08, "HSE06": 0.85, "DD-PBE0": 0.52, "HISS": 0.59, "HSE06, relaxed": 0.8}, "methods_agree_on_that_one's_sign": true, "notes": ["In the search, the defect was undone at 82 minima of charge +1, and the film gained under 0.05 eV at each.", "Of the minima that the fit picked, 1 was converged and kept; 1 was passed over for a likely gain of the film's, which wasn't added back."], "run_times": ["rough r²SCAN relaxations of a search, in our DFT code, 182 runs (168 to 169 atoms): 166 to 2,848 s each on 4 vCPUs (AMD EPYC, Intel Xeon).", "r²SCAN single points at the search's sites, with the search for lower states, in our DFT code, 4 runs (169 atoms): 86 to 109 s each on one H200.", "r²SCAN single points at the search's sites, with the search for lower states, in our DFT code (169 atoms): 25 s on one H100.", "r²SCAN relaxation and single point, in our DFT code, 4 runs (169 atoms): 13 to 19 s each on one H200.", "single points in HSE06, DD-PBE0, HISS, with the search for lower states, in our DFT code, 16 runs (168 to 169 atoms): 38 to 72 s each on one H200.", "HSE06 relaxation and single point, in our DFT code, 5 runs (168 to 169 atoms): 22 to 33 s each on one H200.", "r²SCAN relaxation and single point, in our DFT code, 8 runs (168 to 169 atoms): 152 to 231 s each on 8 vCPUs (AMD EPYC).", "rough r²SCAN relaxations of a search, in our DFT code (168 atoms): 39 s on 8 vCPUs (AMD EPYC).", "single points in r²SCAN, HSE06, DD-PBE0, HISS, with the search for lower states, in our DFT code (168 atoms): 122 s on one H200.", "single points in HSE06, with the search for lower states, in our DFT code (168 atoms): 47 s on one H200.", "the whole cell's rough r²SCAN force constants, by finite differences, in our DFT code, 13 runs (169 atoms): 119 to 177 s each on one H200.", "r²SCAN saddle search and single point, in our DFT code, 11 runs (169 atoms): 13 to 23 s each on one H200.", "HSE06 saddle search and single point, in our DFT code, 11 runs (169 atoms): 28 to 51 s each on one H200.", "the molecule H₂ in each method, in our DFT code (2 atoms): 46 s on one H200.", "r²SCAN saddle search and single point, in our DFT code, 14 runs (169 atoms): 191 to 312 s each on 8 vCPUs (AMD EPYC, Intel Xeon).", "single points in HSE06, DD-PBE0, HISS, with the search for lower states, in our DFT code, 19 runs (169 atoms): 41 to 65 s each on one H100.", "HSE06 saddle search and single point, in our DFT code, 14 runs (169 atoms): 30 to 68 s each on one H100.", "the whole cell's rough r²SCAN force constants, by finite differences, in our DFT code, 15 runs (169 atoms): 142 to 194 s each on one H100.", "HSE06 relaxation and single point, in our DFT code, 5 runs (169 atoms): 24 to 43 s each on one H100.", "r²SCAN force constants by finite differences, in our DFT code, 4 runs (169 atoms): 15 to 16 s each on one H200.", "r²SCAN force constants by finite differences, in our DFT code, 4 runs (169 atoms): 305 to 819 s each on 8 vCPUs (AMD EPYC, Intel Xeon)."]}